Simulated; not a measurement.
{"formula": "Fe2Mo3O12", "space_group": "Pbcn", "property": "effective masses", "method": {"name": "r²SCAN+U without spin–orbit coupling or phonons, as the bare bands' conductivity masses, averaged over each edge's carriers at 300 K", "program": "The DFT code and BoltzTraP2 26.3.1"}, "notes": ["A carrier's mass is the harmonic mean over directions.", "The distance to the next band is the least at one k-point, among the states within 0.1 eV of the edge.", "The moments are held in their order, which a real crystal may have lost at 300 K. Another order, even of nearly the same energy, can halve or double a heavy mass.", "Values are capped at 50 mₑ. A heavier mass is only rough, and the interpolation's noise can make it far too light.", "These masses can depend strongly on the U, and with the same U two codes differed by a quarter in one of our tests. Real carriers in such a crystal may hop as small polarons, which are left out.", "Coordinates of k are in the reciprocal axes of the conventional cell.", "The remaining notes are on the crystal's structure and ground state.", "In our tests on oxides, the gap in r²SCAN with a U missed measured ones by 0.5 eV on average, and was about as often too wide as too narrow.", "r²SCAN+U can choose the wrong magnetic order, or give one to a crystal that really has none."], "caution": "Some of these results are doubtful; see the notes after them.", "values": {"electron_mass_mₑ": 22, "electron_masses_by_direction_mₑ": {"along b": 14, "along a": 26, "along c": 38}, "electron_density_of_states_mass_mₑ": 14, "effective_density_of_conduction_states_at_300_K_per_cm3": 1.3e+21, "conduction_bottom_at": "near k = (0.49, 0.5, 0.37)", "distance_to_the_next_conduction_band_of_its_spin_eV": 0.0, "hole_mass_mₑ": 28, "hole_masses_by_direction_mₑ": {"along b": 15, "along c": 40, "along a": "over 50"}, "hole_density_of_states_mass_mₑ": 17, "effective_density_of_valence_states_at_300_K_per_cm3": 1.7e+21, "valence_top_at": "near k = (0.39, 0.32, 0.06)", "distance_to_the_next_valence_band_of_its_spin_eV": 0.0}, "structure": {"cell": {"a": 12.863, "b": 9.324, "c": 9.394}, "sites": [["Fe", "8d", 0.1198, 0.2508, 0.0364], ["Mo", "4c", 0, 0.5227, 0.25], ["Mo", "8d", 0.1457, 0.0992, 0.3776], ["O", "8d", 0.0239, 0.1747, 0.418], ["O", "8d", 0.0568, 0.37, 0.8832], ["O", "8d", 0.0967, 0.4118, 0.175], ["O", "8d", 0.1405, 0.0881, 0.9031], ["O", "8d", 0.1754, 0.133, 0.1971], ["O", "8d", 0.2409, 0.1751, 0.4897]], "relaxed_in": "r²SCAN+U (U = 2.5 eV on Fe and 2.7 eV on Mo)", "starting_structure": "a calculated one from the Materials Project"}, "ground_state": {"method": "r²SCAN+U", "program": "dft", "energy_above_hull_meV_per_atom": 0, "magnetic_order": "antiferromagnetic"}, "notes_on_the_results": {"notes": ["Two bands of one spin meet at the conduction bottom.", "The valence band comes within 0.02 eV of its top at a point near k = (0.49, 0.5, 0.37) too.", "Holes, whose edge lies at a point near k = (0.39, 0.32, 0.06): 14.8 mₑ along b, 40.3 along c and 67 along a, with a harmonic mean of 27.9. Their band comes within 0.02 eV of that edge at a point near k = (0.49, 0.5, 0.37), where the gap counts as direct. Their density-of-states mass, with all bands and valleys, is 16.8 mₑ. At the edge's own wavevector, the next band of its spin lies 0.04 eV lower. Among the states within 0.1 eV of the edge, that vertical distance falls to zero.", "A check of the slopes at some points suggests that the interpolation makes the holes about 11% too heavy."], "on_the_method": {"known_error": "We have no test on magnets or on bands as narrow as its electrons' and holes', whose masses depend strongly on the functional and the U, and whose real carriers often hop as small polarons."}}, "run_times": {"this_property": ["r²SCAN+U single point with band energies, 11 runs (68 atoms, 36 k-points, spin-polarised): from 76 s (bands at 2 k-points) to 6.0 min (bands at 104 k-points) on 16 vCPUs (AMD EPYC), summing to 44 min.", "BoltzTraP2, band interpolation and Boltzmann transport (68 atoms, 72 bands, 208 irreducible k-points): 9 s on 4 vCPUs (Intel Xeon).", "Together these used 12 vCPU-hours."]}}